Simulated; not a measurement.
{"fragment": "Al(CH3CH(CH2)CH3)(iPr-amd)", "formula": "AlC12H26N2", "abbreviations": {"CH3CH(CH2)CH3": "isobutyl, C4H9", "iPr-amd": "N,N'-diisopropylacetamidinate, C8H17N2"}, "face": "θ-CuAl₂(101)", "about": "Part of a network of reactions for the thermal atomic layer deposition of CuAl2 on itself. The slab was cut from the crystal at rev-vdW-DF2's lattice (a = 6.044, c = 4.870 Å), and is 6.3 Å thick, with its lowest 42% of atoms held and Al and Cu outermost. In rev-vdW-DF2 its surface energy is 20% above that of the lowest face that was tried, (001), at chemical potentials midway between those of the film's equilibria with its two neighbouring solids. In rev-vdW-DF2's tests of this slab with Cl, CO and an adatom, a finer k-mesh than the energies' moved an energy of adsorption by up to 0.03 eV (2.5%), a wider cell (where the site was the same) by 0.01 eV (1.1%), and more held layers by 0.11 eV (10.4%), where the percentages are of those energies' mean size. By rev-vdW-DF2's static energies this ending would take up more Al even at the film's Al-poor limit, so a lone fragment here binds to a face that would probably be partly covered. The film is taken to be this form of the crystal, though it may grow in another, or be amorphous.", "method": "Plane-wave PAW DFT. rev-vdW-DF2 made the structures and vibrations, from starts that learned potentials proposed, and r²SCAN+rVV10, optB88-vdW and RPBE are single points on those structures. optB88-vdW is close kin to rev-vdW-DF2, so their agreement shows little, and RPBE has no dispersion, so it binds large fragments too weakly. A star marks what is adsorbed. Each fragment is alone in its cell on a clean face, where a film that grows is crowded and rough. Energies are electronic, with no zero-point energy unless they say so. The slab is Al64Cu32, with its lowest 40 atoms held, in a cell of 1.88 nm² by 25 Å, with a dipole correction. Its k-mesh is 2×2 shifted for structures and 2×2 shifted for energies, which are extrapolated from a Gaussian smearing of 0.2 eV. Each energy had a search for lower electronic states. rev-vdW-DF2's also tested for a magnet, and the other methods have spin only where it found one. Free molecules and solids were relaxed in rev-vdW-DF2 too, in cells and meshes of their own, and each method has one cutoff for them and the slab. Atoms count as bonded within 1.22 times the sum of their covalent radii plus 0.1 Å, and hollows of different stacking aren't told apart. Wavenumbers are with the slab held still, so by the reduced mass the stretch of a bond to one of its atoms is too low, by up to about half where that atom is much the lighter.", "search": "The learned potential PET-MAD relaxed 112 starts, which were made by docking it at random sites. It then tried 96 changes to the lowest. Another learned potential relaxed 144 more starts. DFT relaxed 4 of the proposed structures.", "known_errors": ["Against 9 binding energies of H, O and small molecules on Ru, Rh and Ir, derived from measurements, the mean absolute error was 0.33 eV (29% of the mean size) in rev-vdW-DF2, 0.49 (43%) in r²SCAN+rVV10, 0.33 (29%) in optB88-vdW and 0.29 (25%) in RPBE. In rev-vdW-DF2, all of them were too strong. RPBE's error is mostly that of NH₃ and two alkanes, which it binds too weakly or not at all. In rev-vdW-DF2, 7 differences between them of over 0.2 eV (0.61 on average) were 25% off, and 100% had the right sign. So rev-vdW-DF2 missed our pass mark (0.2 eV and 25%, with differences under 50% off and 85% right in sign). Trends between faces are barely tested. No measured case had a halogen, a precursor or a large ligand, or was on Mo or a compound.", "In all 26 whole reactions that were checked against tabulated enthalpies (of metal halides, carbonyls and RuO₄), all four methods put the way from the gaseous precursor to the film too far uphill, by a mean 1.6 to 1.9 eV a molecule (47% to 57% of the mean size). Their spread doesn't show this error, and how it's shared among the steps is unknown.", "A random 75 early fragments were searched again, about three times as hard and from another seed. In rev-vdW-DF2 that found a state over 0.1 eV lower (3% of a mean formation energy) in 6 of them, by at most 0.8 eV. The larger ones among them had had about 50 to 65 starts on PET-MAD, where later ones have 112."], "first_starts_that_became_something_else_on_PET-MAD": {"Al(iPr-amd)* + CH3CH(CH2)CH3*": 3}, "formation_energy_eV": {"reaction": "Al(solid) + 12 CH4(g) + 2 NH3(g) → Al(CH3CH(CH2)CH3)(iPr-amd)* + 14 H2(g)", "rev-vdW-DF2": 6.68, "r²SCAN+rVV10": 7.62, "optB88-vdW": 6.27, "RPBE": 11.0, "range": "4.73 eV, 60% of their mean size (1.35 eV without RPBE)", "signs": "agree"}, "in_rev-vdW-DF2": {"bonded": "Al to 1 Al and 1 Cu; N to 1 Al", "bonds_to_the_slab_Å": {"Al1–Cu(s)": [2.39], "Al1–Al(s)": [2.95], "N20–Al(s)": [2.09]}, "own_bonds_Å": {"Al1–C2": 1.98, "C2–C5": 1.54, "C5–C7": 1.53, "C5–C11": 1.53, "Al1–C19": 2.46, "C15–C19": 1.49, "Al1–N20": 2.08, "C19–N20": 1.41, "N20–C21": 1.51, "C21–C23": 1.52, "C21–C27": 1.53, "Al1–N31": 1.98, "C19–N31": 1.31, "N31–C32": 1.47, "C32–C34": 1.53, "C32–C38": 1.52}, "bader_charge_e": 0.31, "bader_charges_e": {"Al1": 2.1, "C2": -0.67, "C5": 0.08, "C7": 0.02, "C11": 0.02, "C15": -0.01, "C19": 0.93, "N20": -1.44, "C21": 0.31, "C23": 0.0, "C27": 0.02, "N31": -1.34, "C32": 0.34, "C34": 0.03, "C38": 0.01}, "work_function_eV": {"clean": 4.58, "with_it": 3.63}, "d_band_centre_of_the_bonded_atoms_when_clean_eV": -3.3, "largest_move_of_a_slab_atom_Å": 0.1, "wavenumbers_cm-1": "39 43 47 51 64 67 77 85 95 112 113 123 130 138 161 175 201 215 219 223 226 243 257 264 272 281 315 326 361 375 384 402 417 447 460 488 558 587 618 629 649 796 807 829 867 894 899 905 910 930 932 933 939 977 996 998 1037 1046 1100 1108 1118 1140 1143 1152 1155 1160 1185 1249 1291 1296 1304 1306 1316 1330 1339 1343 1346 1350 1361 1367 1369 1380 1396 1414 1420 1423 1426 1429 1430 1434 1443 1444 1445 1448 1448 1453 1546 2818 2833 2880 2880 2907 2912 2920 2920 2924 2932 2945 2945 2967 2982 2987 2990 2992 2999 3005 3011 3012 3015 3017 3019 3024 3058", "poses_and_their_eV_above_it_on_the_structures_mesh": [["Al to 1 Al and 1 Cu; N to 1 Al", 0.0], ["Al to 1 Al and 1 Cu; N to 1 Al", 0.07]], "structure_Å": "Al1 0.00 0.00 2.03; C2 -1.51 0.42 3.24; H3 -1.20 0.27 4.30; H4 -2.26 -0.37 3.03; C5 -2.18 1.79 3.10; H6 -2.37 1.97 2.02; C7 -3.53 1.84 3.81; H8 -4.21 1.06 3.43; H9 -4.03 2.82 3.66; H10 -3.41 1.68 4.89; C11 -1.27 2.92 3.60; H12 -1.74 3.90 3.48; H13 -1.03 2.77 4.66; H14 -0.32 2.95 3.04; C15 3.04 -2.38 2.85; H16 3.69 -2.28 1.95; H17 3.64 -2.09 3.72; H18 2.75 -3.43 2.93; C19 1.85 -1.50 2.65; N20 0.64 -1.98 2.12; C21 0.07 -3.17 2.86; H22 0.66 -4.06 2.58; C23 -1.37 -3.40 2.43; H24 -1.46 -3.54 1.34; H25 -1.76 -4.32 2.91; H26 -2.02 -2.56 2.72; C27 0.13 -2.96 4.37; H28 -0.31 -3.83 4.88; H29 -0.44 -2.07 4.66; H30 1.16 -2.85 4.74; N31 1.80 -0.21 2.82; C32 2.93 0.59 3.33; H33 3.87 0.19 2.91; C34 2.95 0.49 4.86; H35 3.79 1.07 5.26; H36 3.06 -0.55 5.21; H37 2.02 0.89 5.28; C38 2.77 2.04 2.90; H39 3.62 2.64 3.26; H40 2.74 2.14 1.81; H41 1.85 2.48 3.32; Cu(s) 0.16 0.33 -0.33; Al(s) 0.59 -2.08 0.03"}, "run_times": ["a search for a fragment's poses with the learned potential PET-MAD (137 atoms): 1,442 s on 16 vCPUs (Intel Xeon).", "relaxations with a learned potential, and not DFT (137 atoms): 61 s on one shared H100.", "rev-vdW-DF2 relaxation of a slab, 5 runs (96 to 137 atoms): 142 to 777 s each on 16 vCPUs (AMD EPYC, Intel Xeon).", "rev-vdW-DF2 single point on a slab, with a search for lower electronic states, 3 runs (96 to 137 atoms): 40 to 448 s each on 16 vCPUs (Intel Xeon).", "r²SCAN+rVV10 single point on a slab, with a search for lower electronic states, 2 runs (96 to 137 atoms): 123 to 136 s each on 16 vCPUs (AMD EPYC, Intel Xeon).", "optB88-vdW single point on a slab, with a search for lower electronic states, 2 runs (96 to 137 atoms): 31 to 65 s each on 16 vCPUs (AMD EPYC).", "RPBE single point on a slab, with a search for lower electronic states, 2 runs (96 to 137 atoms): 27 to 44 s each on 16 vCPUs (AMD EPYC).", "rev-vdW-DF2 force constants of an adsorbate by finite differences in the DFT code, 7 runs (137 atoms): 751 to 1,684 s each on 16 vCPUs (AMD EPYC, Intel Xeon)."]}